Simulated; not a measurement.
{"formula": "VRe2O9", "space_group": "Cmc2_1", "property": "electronic permittivity and Born charges", "method": {"name": "HSE06 perturbation theory, with the ions held, on the structure from r²SCAN+U+rVV10 (U = 1 eV on V), in its magnetic order and averaged over that order's domains", "program": "dft", "known_error": "In our tests of HSE06 on 15 magnetic insulators, beside four in which it gave no value or didn't finish, the electronic permittivity was typically 6% from the measured one, and no crystal's mean error was much over 10%, except in two compounds of Eu, whose values were 20 and 51% too high, but no tested crystal was made of layers or chains."}, "notes": ["The indices and the reflectance, at normal incidence, hold well below the gap and above the vibrations, and the polarisability is by Clausius and Mossotti's relation. A single permittivity is a mean over directions, and the single index and the reflectance follow from the mean electronic permittivity. The principal indices are listed lowest first, and the birefringence is their spread.", "Tensors have x along a and y in the plane of a and b, and a Born tensor is that of the atom at its site's listed position, with a row for each direction of the field. An element's sites are numbered in the structure's order.", "The structure's stability wasn't tested in HSE06.", "The values leave out spin–orbit coupling.", "The remaining notes are on the crystal's structure and ground state.", "r²SCAN+U+rVV10 can choose the wrong magnetic order, or give one to a crystal that really has none.", "A U can give moments to a compound with one d electron that really has none, as it does the metal SrVO₃, and VO₂, whose ions really pair."], "structure": {"cell": {"a": 5.675, "b": 14.418, "c": 8.733}, "sites": [["V", "4a", 0, 0.1153, 0], ["Re", "4a", 0, 0.2265, 0.4144], ["Re", "4a", 0, 0.4728, 0.0937], ["O", "4a", 0, 0.0623, 0.8434], ["O", "4a", 0, 0.1312, 0.5286], ["O", "4a", 0, 0.1901, 0.2268], ["O", "4a", 0, 0.3939, 0.2402], ["O", "4a", 0, 0.4158, 0.9227], ["O", "8b", 0.2491, 0.4563, 0.6063], ["O", "8b", 0.2446, 0.2119, 0.9583]], "relaxed_in": "r²SCAN+U+rVV10 (U = 1 eV on V)", "starting_structure": "a measured one from the Crystallography Open Database"}, "values": {"electronic_permittivity": 3.33, "refractive_index": 1.82, "principal_refractive_indices": [1.768, 1.811, 1.889], "birefringence": 0.121, "reflectance_below_the_gap": 0.085, "electronic_polarisability_Å3_per_formula_unit": 18.6, "electronic_permittivity_tensor": [[3.57, 0, 0], [0, 3.28, 0], [0, 0, 3.13]], "born_charges_e": [{"site": "V", "mean": 4.46, "tensor": [[5.24, 0, 0], [0, 4.22, -0.09], [0, 0.3, 3.94]]}, {"site": "Re1", "mean": 4.34, "tensor": [[4.43, 0, 0], [0, 4.5, 0.14], [0, -0.34, 4.11]]}, {"site": "Re2", "mean": 4.13, "tensor": [[4.6, 0, 0], [0, 3.93, 0.03], [0, -0.11, 3.85]]}, {"site": "O1", "mean": -1.19, "tensor": [[-0.97, 0, 0], [0, -1.01, -0.32], [0, -0.49, -1.61]]}, {"site": "O2", "mean": -1.03, "tensor": [[-0.57, 0, 0], [0, -1.63, 0.92], [0, 0.88, -0.89]]}, {"site": "O3", "mean": -1.59, "tensor": [[-0.59, 0, 0], [0, -1.08, -1.2], [0, -0.85, -3.11]]}, {"site": "O4", "mean": -1.25, "tensor": [[-0.45, 0, 0], [0, -1.5, 1.16], [0, 1.11, -1.81]]}, {"site": "O5", "mean": -1.01, "tensor": [[-0.51, 0, 0], [0, -0.85, -0.73], [0, -0.63, -1.66]]}, {"site": "O6", "mean": -1.72, "tensor": [[-2.82, 1.64, 0.29], [1.4, -1.64, -0.2], [0.32, -0.14, -0.69]]}, {"site": "O7", "mean": -1.71, "tensor": [[-2.77, -1.54, 0.6], [-1.34, -1.65, 0.33], [0.7, 0.32, -0.71]]}]}, "ground_state": {"method": "r²SCAN+U+rVV10", "program": "dft", "energy_above_hull_meV_per_atom": 0, "magnetic_order": "antiferromagnetic"}, "notes_on_the_results": {"notes": ["Light that passes straight through the layers has indices of 1.768 and 1.889, which differ by 0.121."]}, "run_times": {"this_property": ["HSE06 single point (48 atoms, 6 k-points, spin-polarised): 13 min on 16 vCPUs (AMD EPYC).", "HSE06 DFPT permittivity and Born charges with their ground state (48 atoms, 6 k-points, further k-points of its own for the field's response, spin-polarised): 43 min on 32 vCPUs (Intel Xeon).", "Together these used 26 vCPU-hours."]}}